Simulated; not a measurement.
{"formula": "Mn2ZrF8", "space_group": "I-4", "property": "phonon spectrum", "method": {"name": "harmonic phonons by finite displacements in r²SCAN+U", "program": "Our DFT code for the forces and phonopy 4.13 for the interpolation, with our own scripts for the force constants and sums", "known_error": "In our tests of r²SCAN, 11 of 136 crystals with a measured structure had an imaginary mode, and in 7 crystals whose lowest mode was at 20i to 73i cm⁻¹, VASP's lay within 9 cm⁻¹ of it."}, "notes": ["The force constants are from frozen waves at 4 distinct wavevectors, on a superlattice that is at least 9 Å across.", "The LO–TO splitting is from Born charges and ε∞ found by perturbation theory in our DFT code with PBEsol+U, on the crystal as relaxed in PBEsol+U, with a U of 3.9 eV on Mn, so the longitudinal modes and the highest frequency are less sure than the rest.", "The optical frequencies at Γ are without the shift of the longitudinal modes.", "The zone's boundary is listed only where a wave doubles the cell.", "The dispersion's lines are in the reciprocal axes of the conventional cell, and run from Γ up to the wave that doubles the primitive cell. A point with * is interpolated, which is least sure for the lowest branches, and can make a real mode imaginary. At ζ = 0 the longitudinal modes have their shift for that direction. On a superlattice under 10 Å across, a low mode with * can be off by half or more, as one was in our test of HfVGe.", "A negative frequency is an imaginary one.", "Wavevectors q are in the reciprocal axes of the conventional cell.", "The remaining notes are on the crystal's structure and ground state.", "In our tests on five chlorides and bromides, the gap in r²SCAN with a U was up to 1.5 eV too narrow. We have tested no fluoride, whose gap may be several eV too narrow.", "r²SCAN+U can choose the wrong magnetic order, or give one to a crystal that really has none."], "caution": "Some of these results are doubtful; see the notes after them.", "structure": {"cell": {"a": 4.996, "c": 10.87}, "sites": [["Mn", "4e", 0, 0, 0.3229], ["Zr", "2a", 0, 0, 0], ["F", "8g", 0.182, 0.189, 0.1682], ["F", "8g", 0.2241, 0.7627, 0.5612]], "relaxed_in": "r²SCAN+U (U = 1.7 eV on Mn)", "starting_structure": "a calculated one from the Open Quantum Materials Database"}, "values": {"has_imaginary_modes": true, "most_imaginary_frequency_cm-1": -35, "most_imaginary_at": "q = (0, 0, 1)", "highest_frequency_cm-1": 616, "optical_frequencies_at_gamma_cm-1": [15, 106, 106, 124, 157, 157, 172, 177, 184, 184, 257, 263, 263, 273, 285, 285, 287, 290, 290, 295, 312, 329, 329, 339, 376, 387, 500, 500, 530, 596], "highest_longitudinal_frequency_at_gamma_cm-1": 616, "frequencies_at_zone_boundary_cm-1": {"q = (0, 0, 1)": [-35, 65, 65, 119, 119, 123, 123, 144, 164, 164, 166, 186, 194, 232, 232, 235, 263, 263, 276, 284, 299, 308, 308, 330, 346, 364, 364, 378, 460, 502, 502, 577, 604], "q = (1/2, 0, 1/2)": [51, 89, 94, 111, 116, 119, 126, 133, 159, 167, 188, 197, 216, 222, 229, 239, 258, 267, 273, 279, 295, 308, 317, 325, 345, 352, 359, 392, 399, 500, 527, 593, 597], "q = (1/2, 1/2, 0)": [59, 102, 104, 106, 109, 116, 129, 156, 156, 177, 181, 199, 200, 230, 235, 238, 242, 250, 265, 269, 290, 310, 321, 335, 344, 355, 384, 397, 420, 502, 506, 548, 601]}, "dispersion_cm-1": {"(ζ, 0, 0)": {"ζ = 0": [0, 0, 0, 15, 106, 124, 145, 157, 172, 175, 177, 184, 185, 257, 263, 273, 275, 285, 287, 290, 291, 295, 312, 321, 329, 336, 339, 376, 387, 500, 530, 596, 616], "ζ = 1/2*": [50, 83, 97, 110, 114, 118, 128, 133, 158, 169, 181, 204, 217, 231, 236, 239, 256, 257, 269, 283, 284, 309, 315, 339, 339, 352, 363, 390, 400, 500, 529, 585, 603], "ζ = 1": [-35, 65, 65, 119, 119, 123, 123, 144, 164, 164, 166, 186, 194, 232, 232, 235, 263, 263, 276, 284, 299, 308, 308, 330, 346, 364, 364, 378, 460, 502, 502, 577, 604]}, "(ζ, ζ, 0)": {"ζ = 0": [0, 0, 0, 15, 106, 124, 145, 157, 172, 175, 177, 184, 185, 257, 263, 273, 275, 285, 287, 290, 291, 295, 312, 321, 329, 336, 339, 376, 387, 500, 530, 596, 616], "ζ = 1/4*": [50, 67, 79, 86, 98, 122, 143, 145, 158, 168, 189, 199, 209, 234, 241, 255, 260, 266, 271, 283, 290, 303, 317, 327, 338, 349, 357, 391, 399, 502, 517, 587, 604], "ζ = 1/2": [59, 102, 104, 106, 109, 116, 129, 156, 156, 177, 181, 199, 200, 230, 235, 238, 242, 250, 265, 269, 290, 310, 321, 335, 344, 355, 384, 397, 420, 502, 506, 548, 601]}, "(0, 0, ζ)": {"ζ = 0": [0, 0, 0, 15, 106, 106, 124, 157, 157, 172, 184, 184, 244, 257, 263, 263, 285, 285, 285, 287, 291, 291, 295, 312, 329, 329, 356, 376, 459, 500, 500, 580, 596], "ζ = 1/2*": [-24, 47, 47, 99, 105, 105, 134, 148, 148, 172, 172, 179, 232, 245, 249, 249, 268, 268, 271, 294, 295, 300, 300, 324, 347, 351, 351, 380, 459, 501, 501, 578, 600], "ζ = 1": [-35, 65, 65, 119, 119, 123, 123, 144, 164, 164, 166, 186, 194, 232, 232, 235, 263, 263, 276, 284, 299, 308, 308, 330, 346, 364, 364, 378, 460, 502, 502, 577, 604]}}, "density_of_states": {"bin_width_cm-1": 40, "percent_of_modes": [1, 5, 11, 11, 9, 9, 14, 11, 9, 7, 2, 0, 4, 2, 3, 2], "percent_imaginary": 0.1}, "mean_frequency_cm-1": null, "zero_point_energy_meV_per_atom": null, "vibrational_entropy_J_per_K_mol_atoms": null, "isochoric_heat_capacity_J_per_K_mol_atoms": null}, "ground_state": {"method": "r²SCAN+U", "program": "our DFT code", "energy_above_hull_meV_per_atom": 0, "magnetic_order": "antiferromagnetic"}, "notes_on_the_results": {"notes": ["There are imaginary modes at 1 of the 4 wavevectors that were calculated. The lowest calculated mode is 35i cm⁻¹ at the zone-boundary point q = (0, 0, 1). It has 100% of its kinetic energy on F, and moves the atoms mostly perpendicular to c. F moves furthest. So the crystal would distort at 0 K, unless zero-point motion prevents it. Heat can make such a structure stable, which harmonic phonons can't show.", "The sums over the modes don't count as values, since they need every mode to be real. With every imaginary mode taken as a real one of the same size, the sums over the zone give a mean frequency of 267 cm⁻¹, a zero-point energy of 49.7 meV per atom, and at 298 K an entropy of 24.6 and a heat capacity of 21.3 J/(K·mol of atoms). The lowest gap in the spectrum runs from 460 to 498 cm⁻¹.", "The forces are those of its calculated antiferromagnetic order at 0 K.", "The remaining notes are on the crystal's structure and ground state.", "The crystal's structure is within 0.1 Å of space group I-42m."]}, "run_times": {"this_property": ["Our DFT code, r²SCAN+U single point (22 atoms, 64 k-points, spin-polarised): 27 s on 4 vCPUs (AMD EPYC).", "Our DFT code, r²SCAN+U single point, 78 runs (spin-polarised): from 10 s (22 atoms, 64 k-points) to 37 s (44 atoms, 32 k-points) on 16 vCPUs (AMD EPYC), summing to 34 min.", "Our DFT code, PBEsol+U single point (22 atoms, 75 k-points, spin-polarised): 16 s on 4 vCPUs (AMD EPYC).", "Our DFT code, PBEsol+U relaxation, 2 runs (22 atoms, spin-polarised): 14 s (144 k-points, 2 steps) and 15 s (75 k-points, 7 steps) on 16 vCPUs (AMD EPYC).", "Our DFT code, PBEsol+U single point with band energies, 2 runs (22 atoms, 144 k-points, spin-polarised): 13 s (bands at 12 k-points) and 21 s (bands at 50 k-points) on 16 vCPUs (AMD EPYC).", "Our DFT code, PBEsol+U DFPT permittivity and Born charges with their ground state (22 atoms, 75 k-points, further k-points of its own for the field's response, spin-polarised): 24 s on 16 vCPUs (AMD EPYC).", "phonopy, phonon spectrum and thermal properties from given force constants (11 atoms): 6 s on 4 vCPUs (AMD EPYC).", "phonopy, phonon density of states from given force constants (11 atoms): 5 s on 4 vCPUs (AMD EPYC).", "phonopy, phonon dispersion from given force constants (11 atoms): 2 s on 4 vCPUs (AMD EPYC).", "Together these used 9.5 vCPU-hours."]}}